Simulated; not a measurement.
{"property": "adsorption energy", "adsorbate": "AlCl3", "adsorbate_name": "aluminium trichloride", "adsorbate_formula": "AlCl3", "surface": "amorphous SiO₂ with 4.1 OH per nm²", "series": ["Adsorption of the methylaluminium chlorides on amorphous SiO₂ with 4.1 OH per nm², changing the number of Cl", "Adsorption of compounds of Al on amorphous SiO₂ with 4.1 OH per nm², changing the ligands", "Adsorption of the compounds MCl3 on amorphous SiO₂ with 4.1 OH per nm², changing the central atom M", "Adsorption of AlCl3 on hydroxylated amorphous oxides, changing the oxide", "Adsorption of AlCl3 on hydroxylated SiO₂, changing its form and face", "Adsorption of AlCl3 on the metals, nitrides and oxides that meet in selective deposition, changing the surface", "Adsorption of AlCl3 on amorphous SiO₂, changing how the surface is ended"], "definition": "The energy of the slab with one adsorbate, less those of the relaxed clean slab and the free adsorbate, so that a negative one means binding. It has no zero-point, thermal or spin–orbit term.", "method": "Plane-wave PAW DFT, with a dipole correction and Gaussian smearing of 0.01 eV, extrapolated to none. r²SCAN+rVV10 relaxed the slabs at a cutoff of 570 eV with the Γ point. rev-vdW-DF2, RPBE-D3, HSE06-D3 and ωB97M-V are self-consistent single points on those structures, at 510 eV (570 for ωB97M-V). D3 is the dftd3 library's, with zero damping for RPBE and Becke–Johnson damping for HSE06. The free adsorbate is in a box, at Γ. The DFT code's cutoffs are the middle of a smooth edge, and its single points have its search for lower electronic states. The slab's runs have no spin, and that with the adsorbate was tested for a magnetic state.", "slab": "The slab was cut from a glass that the learned potential PET-MAD-S 1.6 quenched from the melt, and that r²SCAN+rVV10 relaxed to zero stress. Its lower part is held, and the cut bonds there are capped with H or OH. That potential chose which silanols to condense, and annealed the top, and r²SCAN+rVV10 then chose among several forms. Its cell has 60 O, 29 Si and 12 H, and one adsorbate on one side, which is 0.69 per nm².", "search": "The learned potential PET-MAD with D3 and another learned potential proposed poses from 208 starts and 48 further moves. DFT took a few steps in 10 trials, and went on to relax 2. The search was for the whole molecule, and didn't look for its reactions, whose products may lie much lower. Starts were put in contact, so a barrier may lie between the gas and a structure here.", "known_errors": "Against 14 measured energies of small molecules on hydroxylated silica, r²SCAN+rVV10 failed our check. It missed them by 0.51 eV on average (95% of their mean), mostly binding too strongly, and changes between like cases by 0.30 eV (326%). The other methods' errors in the energies were 83% in rev-vdW-DF2, 78% in RPBE-D3, 101% in HSE06-D3 and 93% in ωB97M-V. All but one of those cases set a powder against the best site of a small patch of glass, which has deep hollows and strained Si. They leave out additions across a Si–O bond, by a rule made after the first results. On quartz, the one crystal, r²SCAN+rVV10's error was 5%. None of those adsorbates had Al or Cl. In 76 adsorptions of molecules on silicon and, less often, its oxide and nitride, mostly weak ones, the mean differences from our values corrected to CCSD(T) were 8% (0.05 eV) for r²SCAN+rVV10, 10% for rev-vdW-DF2, 12% for ωB97M-V, 15% for RPBE-D3 and 17% for HSE06-D3. In 70 random cases, two searches that were at least as thorough as this one differed by over 0.05 eV in five (by up to 1.2 eV, or about 50%), and in a sixth only one of them found a minimum with the molecule whole. So a lower structure is missed in a few per cent or more. In 25 cases, 1.3 to 2 times the area moved the energy by 0.02 eV on average (1%), and 0.19 at most. In 27 cases on nine crystalline faces, a slab half as thick again moved it by 0.01 eV on average (1%) and 0.08 at most, but on rutile TiO₂(110) the thickness moved it by up to 0.3 eV (12%). ", "notes": ["This is one patch of 1.5 nm² of one glass, whose sites differ from each other and from other patches'. It has strained small rings, and hollows about 5 Å deep.", "The energies count from a single molecule, but its vapour can be largely dimers or larger clusters, from which it would bind less strongly.", "The energies here count from a higher, metastable form."], "adsorption_energy_eV": {"r²SCAN+rVV10": -1.85, "rev-vdW-DF2": -1.65, "RPBE-D3": -1.52, "HSE06-D3": -1.88, "ωB97M-V": -1.76}, "agreement": "The 5 functionals agree on the sign. They span 0.36 eV, or 19% of r²SCAN+rVV10's value.", "the_same_from_half_of_Al2Cl6_eV": {"r²SCAN+rVV10": -1.14, "rev-vdW-DF2": -1.02, "RPBE-D3": -0.96, "HSE06-D3": -1.17, "ωB97M-V": -1.08}, "log10_of_the_desorption_rate_per_s": {"about": "Only an estimate, which takes the binding energy for the barrier. Its prefactor of 1e16 per second is assumed, and could be off by two or three powers of ten. Each 0.1 eV of error in the energy is about another, and r²SCAN+rVV10 mostly binds too strongly, so the true rate is probably higher, and may lie outside the range. A reaction may come first.", "150 °C": {"r²SCAN+rVV10": -6, "range_over_the_functionals": [-6, -2]}, "300 °C": {"r²SCAN+rVV10": 0, "range_over_the_functionals": [-1, 3]}}, "in_r²SCAN+rVV10": {"geometry": {"about": "A bond here is a distance within 0.4 Å of the sum of two covalent radii, or 0.3 Å with H.", "binding": "Its Al is bonded to 1 O of the surface. It accepts 3 hydrogen bonds.", "bonds_to_the_surface": {"adsorbate Al (which had bonds to 3 Cl) to surface O (which had bonds to 1 H and 1 Si)": {"ang": [1.84], "bond_index_ICOBI": [0.42]}}, "hydrogen_bonds_ang": [{"surface O–H···Cl": 2.31}, {"surface O–H···Cl": 2.41}, {"surface O–H···Cl": 2.52}], "height_of_its_lowest_Al_over_the_outermost_O_ang": 1.76, "its_most_changed_bonds_free_and_adsorbed_ang": {"Al–Cl": [[2.066, 2.153], [2.066, 2.118], [2.066, 2.093]]}, "angles_free_and_adsorbed_deg": {"at its bonded Al": [[120.0, 120.0, 120.0], [110.3, 113.2, 120.6]]}, "largest_move_in_the_slab_but_for_H_ang": {"O": 0.71}, "shortest_distance_to_its_periodic_images_ang": 8.48}, "parts_of_the_energy_eV": {"straining_the_slab": 0.53, "straining_the_adsorbate": 0.48, "joining_the_two_in_those_shapes": -2.86}, "rVV10's_term_within_the_whole_eV": -0.21, "bader_charges_e": {"net_on_the_adsorbate's_atoms": 0.04, "at_its_closest_bonds_before_and_after": {"adsorbate Al (which had bonds to 3 Cl)": [2.44, 2.5], "surface O (which had bonds to 1 H and 1 Si)": [-1.49, -1.59]}}, "dipole_of_the_free_adsorbate_debye": 0.0, "shift_of_the_vacuum_level_on_adsorption_eV": 0.59, "vibrations": {"about": "Harmonic and unscaled. The slab is fixed but for atoms bonded to the adsorbate (unless 6.5 or more times as heavy as their partner), so some modes are partly the slab's. The zero-point change is with all of it fixed. The adsorbed list has only modes with over 12% of their kinetic energy on the adsorbate, so it may lack the Al–O stretching against the surface, in which mostly the slab's lighter atom moves. Modes against the surface are rough, and those under 100 cm⁻¹ aren't listed.", "free_per_cm": [626, 624, 385, 200, 146, 145], "adsorbed_per_cm": [579, 512, 424, 326, 283, 175, 151, 117, 104], "change_of_zero_point_energy_on_adsorption_eV": 0.03}, "other_relaxed_structures": [{"binding": "Its Al is bonded to 1 O of the surface. It accepts 1 hydrogen bond.", "closest_bonds": ["adsorbate Al (which had bonds to 3 Cl) to surface O (which had bonds to 1 H and 1 Si), 1.87 Å"], "energy_from_the_same_zero_eV": -1.79}], "structure": {"about": "In Å, from the slab's nearest atom, with z along the outward normal.", "cell_ang": [[12.048, 0.0, 0.0], [-0.184, 12.041, 0.0], [0.0, 0.0, 32.0]], "adsorbate": ["Al 0.50 -0.21 1.76", "Cl 2.62 0.18 1.77", "Cl -0.54 1.39 2.68", "Cl 0.02 -2.19 2.22"], "nearest_atoms_of_the_slab": ["O 0.00 0.00 0.00", "H 3.53 -1.43 0.39", "H 3.56 1.96 0.45", "H 0.02 1.02 -0.27", "H -0.28 2.68 0.53", "Si -0.12 -1.04 -1.27", "O 0.08 2.41 -0.33", "O 3.69 -2.13 -0.26", "O 4.01 2.23 -0.36", "O 1.19 -2.00 -1.22", "O -1.36 -2.04 -1.12", "H 0.58 -4.06 -0.97"]}}, "orbital_levels_from_the_vacuum_eV": {"about": "A thin slab's edges differ from a thick crystal's, and may be those of either face. An empty level within 1.2 eV of the vacuum is left out.", "r²SCAN+rVV10": {"clean_slab_over_the_whole_zone": {"highest_filled": -8.15, "lowest_empty": -1.94}, "free_adsorbate": {"highest_filled": -8.32, "lowest_empty": -1.8}, "with_the_adsorbate_on_the_mesh": {"highest_filled": -8.35, "lowest_empty": -2.47, "shares_of_those_on_the_adsorbate": [0.97, 0.01]}}, "HSE06": {"clean_slab_over_the_whole_zone": {"highest_filled": -9.09, "lowest_empty": -1.75}, "free_adsorbate": {"highest_filled": -9.01, "lowest_empty": -1.85}, "with_the_adsorbate_on_the_mesh": {"highest_filled": -9.0, "lowest_empty": -2.26, "shares_of_those_on_the_adsorbate": [0.97, 0.02]}}}, "runs_below": "They are those on the slab with its adsorbate, and any that ran out of memory. The references' had like inputs, and are left out with their warnings. The first steps were stopped after six on purpose, which the DFT code can call a failure.", "run_times": ["relaxations with a learned potential, and not DFT (105 atoms): 15 s on one shared H100.", "search for poses with the learned potential PET-MAD-S 1.6.0 and D3 (105 atoms): 1,478 s on 16 vCPUs (AMD EPYC).", "r²SCAN+rVV10 first steps from several poses in the DFT code, 3 runs (105 atoms): 134 to 333 s each on 8 vCPUs (AMD EPYC).", "r²SCAN+rVV10 relaxation, 2 runs (105 atoms): 90 to 120 s each on 8 vCPUs (AMD EPYC).", "r²SCAN+rVV10 forces at displaced structures, for vibrations, in the DFT code (105 atoms): 1,067 s on 8 vCPUs (AMD EPYC).", "r²SCAN+rVV10 single point, 2 runs (105 atoms): 127 to 230 s each on 8 vCPUs (AMD EPYC).", "rev-vdW-DF2 and RPBE single points (105 atoms): 36 s on 8 vCPUs (AMD EPYC).", "HSE06 single point (105 atoms): 13 s on one H200.", "ωB97M-V single point (105 atoms): 18 s on one H200."]}